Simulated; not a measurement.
{"formula": "Fe14GaSi", "space_group": "P4/mmm", "property": "magnetocrystalline anisotropy and orbital moments", "method": {"name": "r²SCAN with spin–orbit coupling, in the projected form, by second variation, summed by tetrahedra, without the spins' canting", "program": "dft", "known_error": "On 20 ferromagnetic metals in our tests, given their measured structures and orders, it had the measured easy direction for 16 and the anisotropy constant within a factor of two for 10, but another order can reverse its sign. r²SCAN has no unique form for spins that can tilt. On 60 random magnets with small cells, in the DFT code but with smearing, older PAW data and coarser k-meshes, the spin–orbit part in its multicollinear form, which we trust less, differed from the projected form's by a median of 21%, and had the other sign for 6."}, "notes": ["The anisotropy is for 0 K, and includes the dipolar energy. We haven't tested the orbital moments against measurements.", "An element's sites are numbered as they come in the structure.", "The remaining notes are on the crystal's structure and ground state.", "r²SCAN puts the magnetic metals Cr, Fe and Co too low in energy beside many of their compounds, so one that has been made can seem unstable, most of all where that element is among its competing phases.", "r²SCAN can give a metal moments that are too large, or that the real one lacks, and can choose the wrong order."], "structure": {"cell": {"a": 4.961, "c": 7.779}, "sites": [["Fe", "1a", 0, 0, 0], ["Fe", "1c", 0.5, 0.5, 0], ["Fe", "2e", 0, 0.5, 0.5], ["Fe", "2f", 0, 0.5, 0], ["Fe", "8r", 0.2513, 0.2513, 0.2551], ["Ga", "1b", 0, 0, 0.5], ["Si", "1d", 0.5, 0.5, 0.5]], "relaxed_in": "r²SCAN", "starting_structure": "a calculated one from the Alexandria database"}, "values": {"anisotropy_constant_MJ_per_m3": -1.08, "anisotropy_energy_meV_per_magnetic_atom": -0.092, "easy_plane_at_right_angles_to": "c", "direction_is_clear_of_the_k_point_error": true, "field_that_turns_it_out_of_the_plane_T": 1.2, "spin_magnetisation_T": 2.25, "orbital_moments_μB": {"spins along c": {"Fe1": 0.049, "Fe2": 0.048, "Fe3": 0.04, "Fe4": 0.049, "Fe5": 0.048, "Ga": -0.002, "Si": -0.002}, "spins along a": {"Fe1": 0.051, "Fe2": 0.05, "Fe3": 0.058, "Fe4": 0.05, "Fe5": 0.053, "Ga": -0.001, "Si": -0.002}}}, "ground_state": {"method": "r²SCAN", "program": "dft", "energy_above_hull_meV_per_atom": 64, "magnetic_order": "ferromagnetic"}, "notes_on_the_results": {"notes": ["Spin–orbit coupling is added to the collinear state by second variation. In r²SCAN the spin moments within atomic spheres are Fe1 2.95, Fe2 2.96, Fe3 2.58, Fe4 2.86, Fe5 2.76, Ga −0.14, Si −0.16 μB.", "The spins lie in the plane at right angles to c. Along c they cost 0.092 meV per magnetic atom more, so K = −1.08 MJ/m³, to within about 0.03 from the k-points and how they are summed.", "In meV per magnetic atom, the energy along a less that along c is made of −0.079 from spin–orbit coupling in second variation with smearing, −0.003 from removing the smearing and −0.010 from the dipolar fields between the atoms (without a sample's shape). Half the change in each element's spin–orbit energy is Fe −0.078, Ga −0.002, Si +0.000. That splits what two elements cause together equally between them, and would add up to the first part if second order were exact.", "Orbital moments are means over a site's atoms, projected on orthogonalised (Löwdin) atomic orbitals, in second variation, and positive where parallel to the atom's spin.", "As a magnet it has no easy axis, and so no magnetic hardness.", "The dipolar part is summed over the spin density of the run without spin–orbit coupling. It leaves out each atom's field on itself, taking an atom to be all the points that lie nearest to it. With touching spheres as the atoms, it would be −0.011 meV per magnetic atom, in place of −0.010.", "In its projected form, r²SCAN sees the spin density only along the direction that is being tested, so a tilt of the spins away from that direction has no exchange field. Symmetry lets the spins cant when they lie along some of these directions. The projected form leaves out the energy of that canting, which can exceed the whole anisotropy, and reverse its sign.", "The finest k-mesh has 1,728 points. The directions' energies are summed on it by tetrahedra, which have no smearing but converge more slowly with the k-mesh. The density, the spin and orbital moments and the elements' shares have a Gaussian smearing of 0.1 eV. The PAW data and the cutoff, of 561 eV, are the defaults of the DFT code."]}, "run_times": {"this_property": ["r²SCAN single point (16 atoms, 216 k-points, spin-polarised): 2.2 min on 4 vCPUs (Intel Xeon).", "NumPy and SciPy, dipolar sum over the spin density: 16 s on 4 vCPUs (Intel Xeon).", "r²SCAN single point with force-theorem magnetic anisotropy, continued from the converged state (16 atoms, 216 k-points, 1,728-point k-mesh for the non-self-consistent bands, spin-polarised): 18 min on 4 vCPUs (Intel Xeon).", "Together these used 82 vCPU-minutes."]}}